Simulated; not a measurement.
{"formula": "Y2Mn12P7", "space_group": "P-6", "property": "relaxed structure and formation energy", "method": {"name": "r²SCAN", "program": "dft", "known_error": "On magnetic metals in our tests, it missed measured formation enthalpies by 0.08 eV per atom and volumes by 2% on average. Its competing phases and elements may have used any of our builds. Put on one zero, their energies agreed within 0.13 meV per atom in nine of ten, but about one magnetic run in fifty ended in another state."}, "notes": ["A learned potential took the relaxation's first steps, and DFT finished it. No distortion of lower symmetry was looked for, except any that an order of spins or orbitals brings, so the crystal may be unstable against one.", "The hull is built from a list of measured and predicted phases of these elements, in the same method. Most of those were relaxed by a learned potential and then loosely by DFT, which in a few left the potential's cell as it was.", "In our tests the cohesive energies of 22 transition metals missed by 0.4 eV per atom on average, and a compound carries its elements' errors in proportion.", "The states at the Fermi level are averaged over about 0.1 eV.", "A label such as Y1 counts that element's sites, in the structure's order.", "Our list of phases has no other structure of this formula, so none was compared.", "r²SCAN can give a metal moments that are too large, or that the real one lacks, and can choose the wrong order.", "r²SCAN's large moments on Mn made several metals' volumes over 5% too large in our tests."], "caution": "Some of these results are doubtful; see the notes after them.", "structure": {"cell": {"a": 9.651, "c": 3.679}, "sites": [["Y", "1a", 0, 0, 0], ["Y", "1d", "1/3", "2/3", 0.5], ["Mn", "3j", 0.0984, 0.3821, 0], ["Mn", "3j", 0.3919, 0.2177, 0], ["Mn", "3k", 0.051, 0.7644, 0.5], ["Mn", "3k", 0.5358, 0.1047, 0.5], ["P", "1e", "2/3", "1/3", 0], ["P", "3j", 0.083, 0.6209, 0], ["P", "3k", 0.2489, 0.0445, 0.5]], "relaxed_in": "r²SCAN", "before_relaxation": {"source": "a calculated one from the Alexandria database", "space_group": "P-6", "cell": {"a": 9.293, "c": 3.605}, "sites": [["Y", "1a", 0, 0, 0], ["Y", "1d", "1/3", "2/3", 0.5], ["Mn", "3j", 0.0905, 0.3817, 0], ["Mn", "3j", 0.3907, 0.2143, 0], ["Mn", "3k", 0.0605, 0.7714, 0.5], ["Mn", "3k", 0.5431, 0.1061, 0.5], ["P", "1e", "2/3", "1/3", 0], ["P", "3j", 0.0777, 0.625, 0], ["P", "3k", 0.2595, 0.0538, 0.5]]}}, "values": {"formation_energy_eV_per_atom": -0.762, "energy_above_hull_meV_per_atom": 0, "cohesive_energy_eV_per_atom": 4.13, "band_gap_eV": 0.0, "states_at_fermi_level_per_eV_per_atom": 0.53, "unenhanced_sommerfeld_coefficient_mJ_per_K2_per_mol_of_atoms": 1.25, "density_g_per_cm3": 5.9, "volume_Å3_per_atom": 14.13, "magnetic_order": "antiferromagnetic", "kind_of_order_is_decided_in_this_method": true, "net_moment_μB_per_formula_unit": 0.0, "dimensions_of_bonding": 3, "is_polar": false, "nearest_neighbours_Å": {"Mn–P": 2.31, "Y–P": 2.88}, "neighbours": {"Y1 and Y2": "6 P at 2.88 to 2.89 Å, 12 Mn at 3.14 to 3.66 Å and 2 Y at 3.68 Å [YP₆ trigonal prism]", "Mn1 and Mn3": "4 P at 2.38 to 2.42 Å, 5 Mn at 2.67 to 2.89 Å and 3 Y at 3.14 to 3.32 Å [MnP₄ tetrahedron, angles 99 to 113°]", "Mn2": "4 P (1 at 2.31, 2 at 2.40 and 1 at 2.42 Å), 7 Mn at 2.67 to 2.83 Å and 1 Y at 3.28 Å [MnP₄ tetrahedron, angles 98 to 117°]", "Mn4": "5 P (1 at 2.53, 2 at 2.59 and 2 at 2.66 Å) and 7 Mn at 2.79 to 2.89 Å", "P1": "9 Mn (3 at 2.31 and 6 at 2.66 Å)", "P2": "7 Mn at 2.38 to 2.59 Å and 2 Y at 2.89 Å", "P3": "7 Mn at 2.40 to 2.53 Å and 2 Y at 2.88 Å"}, "lowest_mixture_of_other_formulas": [{"formula": "Mn2P", "space_group": "Pnma", "share_of_atoms": 0.714, "formation_energy_eV_per_atom": -0.553, "structure_is_by_analogy": true}, {"formula": "YP", "space_group": "Fm-3m", "share_of_atoms": 0.191, "formation_energy_eV_per_atom": -1.872, "structure_is_from": "the Materials Project"}, {"formula": "Mn", "share_of_atoms": 0.095}], "energy_above_that_mixture_meV_per_atom": -10}, "notes_on_the_results": {"notes": ["Through its 6 P, each Y shares faces with 2 Y, edges with 12 Mn, and corners with 18 Mn. Through their 4 P, Mn1 and Mn3 each share edges with 3 Y and 5 Mn, and corners with 2 Y and 14 Mn (Mn–P–Mn 99 to 142°). Through its 4 P, Mn2 shares edges with 1 Y and 7 Mn, and corners with 4 Y and 12 Mn (Mn–P–Mn 100 to 142°). Through its 5 P, Mn4 shares edges with 1 Y and 11 Mn, and corners with 4 Y and 12 Mn (Mn–P–Mn 111 to 138°).", "The formation energy is relative to hcp Y (ferromagnetic in r²SCAN, unlike the real metal; the moments lower that metal by about 40 meV per Y atom), antiferromagnetic δ-Mn (lower in r²SCAN than its usual form) and black P (measured enthalpies usually start from red P or else from white P, which lies higher).", "The Mn₂P in the mixture lies 18 meV per atom below a measured form, which is in space group P-62m (COD 1539073).", "The relaxed crystal is itself among the listed phases, one built by analogy with a form of Tb₂Mn₁₂P₇.", "A non-collinear magnetic order, of which none was calculated, is likely to be lower.", "In its magnetic order, a distortion strains the crystal by up to 0.2% and shifts atoms by up to 0.04 Å, which is averaged out in the structure that is given."]}, "run_times": {"relaxation_and_ground_state": ["The learned potential PET-OMat, first guess at the structure, which DFT may not use (21 atoms): 10 s on 4 vCPUs (AMD EPYC).", "r²SCAN single point (21 atoms, 63 k-points, spin-polarised): 41 s on 4 vCPUs (AMD EPYC).", "r²SCAN single point, 102 runs (spin-polarised): from 10 s (21 atoms, 160 k-points, light settings) to 1.7 min (42 atoms, 80 k-points, light settings) on 16 vCPUs, summing to 59 min.", "r²SCAN relaxation, 7 runs (spin-polarised): from 24 s (21 atoms, 176 k-points, 6 steps) to 1.8 min (42 atoms, 84 k-points, 6 steps) on 16 vCPUs, summing to 6.0 min.", "r²SCAN single point with band energies (42 atoms, 160 k-points, bands at 140 k-points, spin-polarised): 4.5 min on 16 vCPUs (AMD EPYC).", "Together these used 19 vCPU-hours."]}}